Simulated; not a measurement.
{"formula": "Cu3Mo2O9", "space_group": "P-1", "property": "phonon spectrum", "method": {"name": "harmonic phonons by finite displacements in r²SCAN", "program": "The DFT code for the forces and phonopy 4.13 for the interpolation, with our own scripts for the force constants and sums", "known_error": "In our tests of r²SCAN on magnetic insulators, mostly with a U, the highest optical frequency at Γ, without any longitudinal shift, was typically 1% from the measured one and at worst 35% (17 crystals), and the entropy, which lacks the spins' part, up to 22% too low (4)."}, "notes": ["The force constants are from frozen waves at 8 distinct wavevectors, on a superlattice that is at least 14 Å across.", "The LO–TO splitting is from Born charges and ε∞ found by perturbation theory with PBEsol+U, on the crystal as relaxed in PBEsol+U, with a U of 7 eV on Cu and 4.38 eV on Mo, so the longitudinal modes and the highest frequency are less sure than the rest.", "The optical frequencies at Γ are without the shift of the longitudinal modes.", "The sums over the modes are given whether or not the crystal survives to each temperature, and leave out anharmonicity, thermal expansion and the spins' part.", "An instability between the calculated wavevectors could be missed, as could a weak one to a uniform strain.", "The Debye temperature is that of a Debye spectrum with the same mean frequency, and can lie far from the usual one, which rests on the sound waves.", "The dispersion's lines are in the reciprocal axes of the conventional cell, and run from Γ up to the wave that doubles the primitive cell. A point with * is interpolated, which is least sure for the lowest branches, and can make a real mode imaginary. At ζ = 0 the longitudinal modes have their shift for that direction.", "Wavevectors q are in the reciprocal axes of the conventional cell.", "The remaining notes are on the crystal's structure and ground state.", "r²SCAN can choose the wrong magnetic order, or give one to a crystal that really has none."], "caution": "The crystal's structure or ground state is in some doubt; see the notes after the results.", "values": {"has_imaginary_modes": false, "highest_frequency_cm-1": 982, "optical_frequencies_at_gamma_cm-1": [47, 62, 66, 76, 79, 84, 85, 95, 102, 103, 106, 112, 114, 123, 126, 131, 135, 142, 147, 158, 161, 165, 181, 193, 197, 199, 201, 204, 221, 233, 235, 242, 258, 262, 277, 277, 283, 287, 296, 302, 303, 303, 308, 309, 331, 335, 335, 338, 352, 365, 371, 378, 380, 385, 391, 403, 422, 450, 457, 473, 490, 503, 508, 539, 598, 741, 744, 803, 806, 827, 839, 859, 861, 871, 872, 894, 903, 925, 928, 953, 956], "highest_longitudinal_frequency_at_gamma_cm-1": 982, "frequencies_at_zone_boundary_cm-1": {"q = (1/2, 1/2, 0)": [39, 48, 52, 53, 64, 66, 72, 75, 82, 83, 90, 97, 105, 111, 113, 116, 117, 129, 134, 134, 143, 146, 148, 156, 162, 166, 173, 198, 204, 217, 218, 226, 235, 241, 253, 263, 270, 274, 276, 281, 282, 283, 292, 295, 303, 304, 326, 336, 338, 343, 346, 358, 363, 365, 367, 370, 392, 393, 415, 431, 452, 453, 474, 490, 502, 509, 550, 598, 735, 752, 801, 820, 826, 830, 854, 855, 875, 880, 906, 926, 928, 938, 953, 964], "q = (0, 0, 1/2)": [40, 49, 56, 64, 66, 70, 73, 79, 91, 96, 96, 104, 106, 115, 119, 120, 126, 129, 129, 138, 138, 141, 143, 156, 170, 176, 178, 192, 198, 202, 212, 214, 229, 235, 248, 250, 260, 268, 268, 279, 284, 287, 296, 301, 307, 313, 321, 326, 336, 346, 346, 352, 369, 375, 378, 383, 385, 388, 415, 425, 448, 449, 474, 492, 500, 511, 542, 607, 735, 766, 800, 826, 834, 852, 860, 864, 869, 880, 900, 913, 925, 928, 953, 962], "q = (0, 1/2, 0)": [40, 44, 51, 55, 60, 71, 73, 78, 91, 97, 100, 100, 104, 111, 113, 116, 121, 128, 137, 140, 150, 152, 159, 161, 162, 170, 184, 192, 194, 202, 207, 222, 222, 226, 239, 247, 262, 263, 282, 287, 288, 293, 297, 304, 309, 317, 318, 322, 337, 347, 350, 351, 364, 366, 370, 380, 392, 397, 419, 419, 446, 451, 476, 492, 502, 508, 546, 599, 742, 748, 801, 817, 835, 837, 852, 856, 879, 895, 903, 916, 927, 940, 955, 957], "q = (1/2, 0, 1/2)": [42, 46, 57, 60, 62, 69, 77, 84, 85, 90, 90, 93, 96, 108, 108, 111, 117, 124, 128, 134, 144, 145, 153, 161, 166, 172, 186, 196, 200, 206, 222, 223, 228, 242, 257, 259, 265, 268, 270, 274, 282, 288, 297, 302, 302, 315, 320, 335, 338, 339, 350, 359, 361, 369, 371, 377, 386, 388, 396, 437, 453, 455, 476, 489, 506, 512, 541, 606, 740, 746, 801, 814, 833, 836, 851, 861, 872, 888, 902, 922, 926, 938, 952, 963], "q = (1/2, 0, 0)": [42, 45, 58, 60, 61, 73, 75, 81, 88, 90, 91, 98, 111, 112, 113, 117, 122, 128, 133, 136, 145, 150, 151, 162, 166, 172, 174, 186, 196, 205, 211, 222, 233, 236, 244, 252, 261, 264, 277, 278, 281, 289, 293, 309, 309, 318, 328, 332, 339, 341, 346, 357, 359, 366, 373, 381, 383, 393, 417, 423, 447, 450, 475, 492, 500, 521, 546, 598, 735, 752, 805, 811, 820, 833, 857, 860, 870, 889, 904, 919, 927, 940, 952, 976], "q = (0, 1/2, 1/2)": [43, 50, 52, 62, 67, 73, 75, 81, 86, 93, 93, 96, 107, 110, 113, 116, 126, 127, 127, 132, 133, 140, 148, 158, 166, 169, 179, 193, 205, 216, 217, 219, 231, 244, 246, 253, 268, 271, 273, 284, 288, 289, 290, 292, 305, 314, 320, 324, 335, 338, 345, 360, 363, 368, 373, 384, 387, 399, 408, 424, 450, 456, 472, 500, 503, 509, 540, 602, 742, 747, 805, 811, 821, 845, 849, 861, 883, 884, 906, 920, 925, 928, 952, 969], "q = (1/2, 1/2, 1/2)": [49, 51, 64, 65, 68, 79, 79, 80, 85, 91, 97, 100, 104, 106, 114, 120, 125, 125, 133, 138, 143, 144, 154, 158, 162, 167, 173, 189, 201, 207, 212, 215, 225, 230, 247, 257, 263, 266, 272, 279, 285, 298, 300, 306, 307, 310, 323, 331, 332, 344, 352, 353, 361, 363, 377, 377, 388, 400, 414, 423, 450, 452, 474, 495, 503, 520, 540, 602, 732, 752, 805, 806, 820, 842, 851, 857, 873, 893, 904, 922, 928, 937, 956, 961]}, "dispersion_cm-1": {"(ζ, 0, 0)": {"ζ = 0": [0, 0, 0, 47, 62, 68, 76, 80, 84, 88, 95, 102, 103, 105, 112, 114, 124, 126, 131, 135, 142, 147, 158, 161, 167, 181, 195, 197, 199, 201, 206, 221, 235, 237, 243, 258, 262, 277, 278, 283, 287, 296, 302, 303, 304, 309, 310, 331, 335, 336, 338, 353, 366, 371, 379, 380, 385, 391, 403, 422, 452, 457, 473, 492, 503, 524, 548, 598, 741, 744, 803, 806, 827, 840, 859, 865, 872, 881, 903, 919, 928, 942, 953, 980], "ζ = 1/4*": [24, 40, 52, 55, 58, 70, 77, 79, 86, 88, 92, 98, 106, 108, 114, 118, 120, 125, 130, 137, 141, 149, 154, 161, 168, 180, 188, 189, 195, 199, 222, 222, 226, 240, 247, 257, 258, 267, 271, 283, 287, 292, 296, 301, 309, 315, 322, 333, 335, 340, 341, 357, 365, 367, 372, 380, 383, 393, 412, 423, 448, 454, 474, 492, 501, 523, 547, 598, 736, 749, 804, 808, 823, 837, 858, 862, 871, 885, 904, 919, 927, 941, 952, 978], "ζ = 1/2": [42, 45, 58, 60, 61, 73, 75, 81, 88, 90, 91, 98, 111, 112, 113, 117, 122, 128, 133, 136, 145, 150, 151, 162, 166, 172, 174, 186, 196, 205, 211, 222, 233, 236, 244, 252, 261, 264, 277, 278, 281, 289, 293, 309, 309, 318, 328, 332, 339, 341, 346, 357, 359, 366, 373, 381, 383, 393, 417, 423, 447, 450, 475, 492, 500, 521, 546, 598, 735, 752, 805, 811, 820, 833, 857, 860, 870, 889, 904, 919, 927, 940, 952, 976]}, "(0, ζ, 0)": {"ζ = 0": [0, 0, 0, 47, 62, 68, 76, 79, 84, 88, 95, 102, 103, 105, 112, 116, 126, 126, 133, 135, 145, 147, 158, 161, 170, 181, 193, 197, 199, 201, 205, 221, 235, 235, 242, 258, 262, 277, 277, 285, 287, 296, 302, 303, 303, 309, 309, 331, 335, 337, 338, 353, 366, 371, 378, 380, 385, 391, 403, 424, 450, 457, 473, 495, 503, 513, 549, 598, 741, 749, 803, 818, 827, 839, 859, 862, 872, 894, 903, 916, 928, 941, 953, 961], "ζ = 1/4*": [26, 29, 49, 54, 60, 68, 72, 79, 84, 92, 95, 99, 104, 108, 115, 119, 122, 126, 133, 137, 140, 149, 154, 164, 176, 178, 188, 190, 196, 206, 208, 217, 224, 239, 242, 251, 260, 268, 277, 285, 291, 294, 299, 302, 305, 312, 316, 330, 335, 342, 344, 352, 364, 369, 371, 380, 391, 394, 408, 424, 449, 454, 474, 493, 503, 511, 548, 598, 741, 749, 802, 818, 829, 839, 855, 859, 877, 894, 903, 916, 927, 941, 954, 959], "ζ = 1/2": [40, 44, 51, 55, 60, 71, 73, 78, 91, 97, 100, 100, 104, 111, 113, 116, 121, 128, 137, 140, 150, 152, 159, 161, 162, 170, 184, 192, 194, 202, 207, 222, 222, 226, 239, 247, 262, 263, 282, 287, 288, 293, 297, 304, 309, 317, 318, 322, 337, 347, 350, 351, 364, 366, 370, 380, 392, 397, 419, 419, 446, 451, 476, 492, 502, 508, 546, 599, 742, 748, 801, 817, 835, 837, 852, 856, 879, 895, 903, 916, 927, 940, 955, 957]}, "(0, 0, ζ)": {"ζ = 0": [0, 0, 0, 47, 62, 67, 76, 80, 84, 88, 95, 102, 103, 105, 112, 114, 123, 126, 131, 135, 142, 147, 158, 161, 166, 181, 194, 197, 200, 201, 205, 221, 234, 235, 243, 258, 262, 277, 277, 285, 287, 297, 302, 303, 303, 308, 309, 333, 335, 335, 338, 353, 365, 371, 380, 380, 385, 391, 403, 422, 450, 457, 473, 490, 503, 512, 554, 598, 741, 767, 803, 827, 831, 850, 859, 866, 872, 879, 903, 914, 928, 931, 953, 964], "ζ = 1/4*": [20, 34, 53, 57, 67, 68, 74, 81, 83, 89, 94, 99, 105, 109, 114, 119, 124, 126, 127, 138, 142, 148, 155, 156, 169, 173, 183, 194, 196, 208, 216, 222, 227, 237, 246, 252, 259, 268, 272, 284, 288, 288, 297, 302, 307, 311, 319, 329, 332, 342, 344, 353, 362, 377, 379, 382, 383, 391, 408, 423, 449, 454, 473, 491, 501, 512, 548, 603, 738, 767, 802, 826, 833, 850, 860, 865, 870, 879, 902, 914, 925, 930, 953, 963], "ζ = 1/2": [40, 49, 56, 64, 66, 70, 73, 79, 91, 96, 96, 104, 106, 115, 119, 120, 126, 129, 129, 138, 138, 141, 143, 156, 170, 176, 178, 192, 198, 202, 212, 214, 229, 235, 248, 250, 260, 268, 268, 279, 284, 287, 296, 301, 307, 313, 321, 326, 336, 346, 346, 352, 369, 375, 378, 383, 385, 388, 415, 425, 448, 449, 474, 492, 500, 511, 542, 607, 735, 766, 800, 826, 834, 852, 860, 864, 869, 880, 900, 913, 925, 928, 953, 962]}}, "density_of_states": {"bin_width_cm-1": 50, "percent_of_modes": [2, 12, 12, 8, 7, 10, 9, 8, 3, 4, 3, 1, 1, 0, 2, 1, 5, 5, 5, 2]}, "mean_frequency_cm-1": 367, "mean_frequency_by_element_cm-1": {"Cu": 201, "Mo": 294, "O": 438}, "debye_temperature_of_the_mean_frequency_K": 704, "widest_gap_cm-1": 125, "branch_groups": [{"branches": 60, "range_cm-1": [0, 437], "kinetic_energy_percent": {"O": 56, "Cu": 28, "Mo": 16}}, {"branches": 2, "range_cm-1": [444, 457], "kinetic_energy_percent": {"O": 86, "Cu": 10}}, {"branches": 1, "range_cm-1": [472, 476], "kinetic_energy_percent": {"O": 84, "Cu": 13}}, {"branches": 3, "range_cm-1": [489, 530], "kinetic_energy_percent": {"O": 84, "Cu": 15}}, {"branches": 1, "range_cm-1": [539, 563], "kinetic_energy_percent": {"O": 87, "Cu": 11}}, {"branches": 1, "range_cm-1": [598, 607], "kinetic_energy_percent": {"O": 92}}, {"branches": 2, "range_cm-1": [732, 768], "kinetic_energy_percent": {"O": 85, "Mo": 14}}, {"branches": 14, "range_cm-1": [799, 982], "kinetic_energy_percent": {"O": 86, "Mo": 13}}], "zero_point_energy_meV_per_atom": 68.2, "vibrational_free_energy_meV_per_atom": {"50 K": 68, "100 K": 66, "200 K": 54, "298 K": 35, "600 K": -60, "1000 K": -240}, "vibrational_entropy_J_per_K_mol_atoms": {"50 K": 2.3, "100 K": 6.8, "200 K": 15.4, "298 K": 22.3, "600 K": 37.0, "1000 K": 49.0}, "isochoric_heat_capacity_J_per_K_mol_atoms": {"50 K": 4.2, "100 K": 9.3, "200 K": 15.5, "298 K": 18.8, "600 K": 22.8, "1000 K": 24.1}, "isochoric_specific_heat_at_298_K_J_per_g_K": 0.5, "mean_on_site_force_constant_N_per_m": {"Cu": 208, "Mo": 930, "O": 256}, "rms_displacement_along_one_axis_at_298_K_Å": {"Cu": 0.103, "Mo": 0.09, "O": 0.128}, "rms_displacement_along_one_axis_at_0_K_Å": {"Cu": 0.045, "Mo": 0.037, "O": 0.066}, "rms_displacement_by_axis_at_298_K_Å": {"Cu": {"a": 0.099, "b": 0.124, "c": 0.097}, "Mo": {"a": 0.088, "b": 0.107, "c": 0.085}, "O": {"a": 0.126, "b": 0.144, "c": 0.126}}}, "structure": {"cell": {"a": 7.274, "b": 7.779, "c": 8.066, "alpha": 66.25, "beta": 89.92, "gamma": 66.55}, "sites": [["Cu", "2i", 0.0692, 0.1536, 0.4751], ["Cu", "2i", 0.1311, 0.7847, 0.9085], ["Cu", "2i", 0.2895, 0.905, 0.2689], ["Mo", "2i", 0.2042, 0.285, 0.8125], ["Mo", "2i", 0.4381, 0.3292, 0.2921], ["O", "2i", 0.0288, 0.0185, 0.3346], ["O", "2i", 0.1224, 0.5398, 0.7856], ["O", "2i", 0.0925, 0.2896, 0.6177], ["O", "2i", 0.1371, 0.127, 0.0226], ["O", "2i", 0.2565, 0.5941, 0.1626], ["O", "2i", 0.3073, 0.1704, 0.3592], ["O", "2i", 0.3885, 0.7598, 0.8407], ["O", "2i", 0.4232, 0.6969, 0.5133], ["O", "2i", 0.4686, 0.1777, 0.8273]], "relaxed_in": "r²SCAN", "starting_structure": "a calculated one from the Materials Project"}, "ground_state": {"method": "r²SCAN", "program": "dft", "energy_above_hull_meV_per_atom": 2, "magnetic_order": "antiferromagnetic"}, "notes_on_the_results": {"notes": ["The zone's boundary is listed only where a wave doubles the cell. The softest mode there has 43% of its kinetic energy on Cu, 42% on O and 15% on Mo. O moves furthest.", "The forces are those of its calculated antiferromagnetic order at 0 K.", "The remaining notes are on the crystal's structure and ground state.", "Without a U, the gap in r²SCAN of a compound with moments on an open d shell can be several times too narrow."]}, "run_times": {"this_property": ["r²SCAN single point, 379 runs (spin-polarised): from 42 s (56 atoms, 32 k-points) to 3.8 min (112 atoms, 16 k-points) on 16 vCPUs (AMD EPYC), summing to 13 h.", "PBEsol+U single point, 3 runs (56 atoms, spin-polarised): from 19 s (18 k-points) to 73 s (60 k-points) on 16 vCPUs (AMD EPYC), summing to 2.0 min.", "PBEsol+U search for the lowest filling of the orbitals (56 atoms, 4 k-points, spin-polarised, light settings): 2.7 min on 4 vCPUs (AMD EPYC).", "PBEsol+U relaxation (56 atoms, 18 k-points, spin-polarised, 7 steps): 63 s on 16 vCPUs (AMD EPYC).", "PBEsol+U single point with band energies, 3 runs (56 atoms, 60 k-points, spin-polarised): from 2.2 min (bands at 30 k-points) to 3.6 min (bands at 95 k-points) on 16 vCPUs (AMD EPYC), summing to 8.6 min.", "PBEsol+U DFPT permittivity and Born charges with their ground state (56 atoms, 24 k-points, 64-point k-mesh for the field's response in a reduced basis, spin-polarised): 41 min on 32 vCPUs (Intel Xeon).", "phonopy, phonon spectrum and thermal properties from given force constants (28 atoms): 45 s on 4 vCPUs (Intel Xeon).", "phonopy, phonon density of states from given force constants (28 atoms): 17 s on 4 vCPUs (Intel Xeon).", "phonopy, phonon dispersion from given force constants (28 atoms): 2 s on 4 vCPUs (Intel Xeon).", "Together these used 227 vCPU-hours."]}}